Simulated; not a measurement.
{"formula": "RbFeCrS3", "space_group": "P2_1/m", "property": "electric field gradients and quadrupole couplings", "method": {"name": "r²SCAN", "program": "dft", "known_error": "In our tests on 74 crystals, none a known magnet or with a U, 83 quadrupole couplings lay typically 10% from the measured ones, but small ones can be far off, and in four salts with nearly degenerate d orbitals Fe's Mössbauer splittings were mostly 1.6 to 3 times too large."}, "notes": ["The gradients are for atoms at rest. Vzz is the tensor's principal value of largest size. A coupling is the size of eQVzz/h, for the isotope's tabulated quadrupole moment Q (Stone, IAEA, INDC(NDS)-0833, 2021). A site's number counts its element's sites in the structure's order.", "The gradients are those of the magnetic state, whose order, uneven filling of the orbitals or slight distortion can give a site a gradient or an asymmetry that the structure's symmetry forbids. Where it makes a site's atoms differ, the largest is given. An NQR line leaves out the hyperfine field of that order, which would split it.", "The remaining notes are on the crystal's structure and ground state.", "r²SCAN can give a metal moments that are too large, or that the real one lacks, and can choose the wrong order.", "r²SCAN puts the magnetic metals Cr, Fe and Co too low in energy beside many of their compounds, so this crystal's energy above the hull may be too high."], "caution": "Some of these results are doubtful; see the notes after them.", "structure": {"cell": {"a": 8.509, "b": 3.643, "c": 9.359, "beta": 114.75}, "sites": [["Rb", "2e", 0.232, 0.25, 0.2474], ["Fe", "2e", 0.0828, 0.25, 0.6001], ["Cr", "2e", 0.6696, 0.25, 0.1468], ["S", "2e", 0.1347, 0.25, 0.8562], ["S", "2e", 0.5233, 0.25, 0.868], ["S", "2e", 0.771, 0.25, 0.4419]], "relaxed_in": "r²SCAN", "starting_structure": "a calculated one from the Alexandria database"}, "values": {"sites": {"Rb": {"Vzz_1e21_V_per_m2": -5.02, "asymmetry": 0.7, "Vzz_axis": "at 34° to its shortest bond (to S)", "isotope": "87Rb", "quadrupole_coupling_size_MHz": 16.2, "highest_NQR_line_MHz": 8.73}, "Fe": {"Vzz_1e21_V_per_m2": -3.38, "asymmetry": 0.09}, "Cr": {"Vzz_1e21_V_per_m2": 0.92, "asymmetry": 0.82, "isotope": "53Cr", "quadrupole_coupling_size_MHz": 3.33, "highest_NQR_line_MHz": 1.84}, "S1": {"Vzz_1e21_V_per_m2": 1.66, "asymmetry": 0.06, "isotope": "33S", "quadrupole_coupling_size_MHz": 2.79, "highest_NQR_line_MHz": 1.39}, "S2": {"Vzz_1e21_V_per_m2": -3.4, "asymmetry": 0.13, "isotope": "33S", "quadrupole_coupling_size_MHz": 5.71, "highest_NQR_line_MHz": 2.86}, "S3": {"Vzz_1e21_V_per_m2": 2.57, "asymmetry": 0.54, "isotope": "33S", "quadrupole_coupling_size_MHz": 4.31, "highest_NQR_line_MHz": 2.26}}}, "ground_state": {"method": "r²SCAN", "program": "dft", "energy_above_hull_meV_per_atom": 14, "magnetic_order": "ferrimagnetic", "kind_of_order_is_decided_in_this_method": false}, "notes_on_the_results": {"notes": ["At Fe, Cr, S1, S2 and S3, a coarser mesh of k-points may change the gradient by up to a quarter, or by 0.04 × 10²¹ V/m² where it is small.", "Where the asymmetry is near 1, Vzz's sign and axis say little.", "The remaining notes are on the crystal's structure and ground state.", "The magnetic order is undecided, since the lowest states are too close to rank with confidence.", "The ground state's bands, in r²SCAN, touch or overlap only slightly, and that functional can close a real gap."]}, "run_times": {"this_property": ["r²SCAN single point with electric field gradients, 2 runs (12 atoms, spin-polarised): 58 s (350 k-points) and 1.7 min (720 k-points) on 16 vCPUs (Intel Xeon)."]}}